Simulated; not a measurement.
{"formula": "MnHCl3", "space_group": "P-1", "property": "Bader charges", "method": {"name": "r²SCAN+U+rVV10 (U = 1.7 eV on Mn), with Bader's analysis of the density", "program": "our DFT code", "known_error": "In our tests on over 100 crystals, our DFT code's and VASP's mean charges of an element differed by 0.01 e in the median, and by about 0.3 e at most, in perchlorates, where our DFT code's match a calculation with all the electrons."}, "notes": ["Sites are numbered by element in the order of the structure's list, and are given only where an element's atoms differ by 0.05 e or more.", "A Bader charge is not an oxidation state: in a salt it's usually smaller, and in an alloy it also counts how the atoms share the space.", "Our own script averages the atoms' charges, and gives any maximum of the density on a bond between two like atoms of a non-metal or metalloid to those atoms.", "The remaining notes are on the crystal's structure and ground state.", "In our tests on five chlorides and bromides, the gap in r²SCAN with a U was up to 1.5 eV too narrow.", "r²SCAN+U+rVV10 can choose the wrong magnetic order, or give one to a crystal that really has none."], "caution": "The crystal's structure or ground state is in some doubt; see the notes after the results.", "values": {"mean_charges_e": {"Mn": 1.45, "H": 0.39, "Cl": -0.61}, "charges_of_unlike_sites_e": {"Cl1": -0.42, "Cl2": -0.73, "Cl3": -0.7}, "mean_basin_volumes_Å3": {"Mn": 11.4, "H": 3.4, "Cl": 29.5}}, "structure": {"cell": {"a": 3.663, "b": 7.065, "c": 8.661, "alpha": 71.65, "beta": 87.46, "gamma": 76.67}, "sites": [["Mn", "2i", 0.182, 0.1903, 0.3327], ["H", "2i", 0.2963, 0.3532, 0.9183], ["Cl", "2i", 0.1368, 0.2139, 1.0197], ["Cl", "2i", 0.1996, 0.0809, 0.6412], ["Cl", "2i", 0.4309, 0.5562, 0.7053]], "relaxed_in": "r²SCAN+U+rVV10 (U = 1.7 eV on Mn)", "starting_structure": "a calculated one from the Alexandria database"}, "ground_state": {"method": "r²SCAN+U+rVV10", "program": "our DFT code", "energy_above_hull_meV_per_atom": 26, "magnetic_order": "antiferromagnetic"}, "notes_on_the_results": {"notes": ["The remaining notes are on the crystal's structure and ground state.", "The crystal's relaxation moved far from the starting structure."]}, "run_times": {"this_property": ["Our DFT code, r²SCAN+U+rVV10 single point with Bader charges (20 atoms, 112 k-points, spin-polarised): 33 s on 16 vCPUs (Intel Xeon)."]}}